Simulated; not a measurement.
{"formula": "NiSbF", "space_group": "Pmmn", "property": "Bader charges", "method": {"name": "r²SCAN, with Bader's analysis of the density", "program": "our DFT code", "known_error": "In our tests on over 100 crystals, our DFT code's and VASP's mean charges of an element differed by 0.01 e in the median, and by about 0.3 e at most, in perchlorates, where our DFT code's match a calculation with all the electrons."}, "notes": ["A Bader charge is not an oxidation state: in a salt it's usually smaller, and in an alloy it also counts how the atoms share the space.", "Our own script averages the atoms' charges, and gives any maximum of the density on a bond between two like atoms of a non-metal or metalloid to those atoms.", "Electrons between the atoms, as in an electride, count as an atom's unless the density has a maximum there.", "The values leave out spin–orbit coupling.", "The remaining notes are on the crystal's structure and ground state.", "Without a U, r²SCAN can turn an insulating oxide or halide with moments into a metal."], "caution": "The crystal's structure or ground state is in some doubt; see the notes after the results.", "structure": {"origin_choice": 2, "cell": {"a": 3.136, "b": 4.179, "c": 6.724}, "sites": [["Ni", "2a", 0.25, 0.25, 0.2108], ["Sb", "2a", 0.25, 0.25, 0.8141], ["F", "2a", 0.25, 0.25, 0.4994]], "relaxed_in": "r²SCAN", "starting_structure": "a calculated one from the Open Quantum Materials Database"}, "values": {"mean_charges_e": {"Ni": 0.12, "Sb": 0.6, "F": -0.72}, "mean_basin_volumes_Å3": {"Ni": 12.9, "Sb": 19.8, "F": 11.4}}, "ground_state": {"method": "r²SCAN", "program": "our DFT code", "energy_above_hull_meV_per_atom": 410, "magnetic_order": "ferromagnetic", "kind_of_order_is_decided_in_this_method": false}, "notes_on_the_results": {"notes": ["The remaining notes are on the crystal's structure and ground state.", "The crystal's relaxation began in space group Pmn2_1 with 6 atoms in the primitive cell, and ended within 0.03 Å of the higher symmetry of space group Pmmn.", "The magnetic order is undecided, since the lowest states are too close to rank with confidence. DFT often gives a metal weak moments that the real one lacks, so this one's may not be real."]}, "run_times": {"this_property": ["Our DFT code, r²SCAN single point with Bader charges (6 atoms, 990 k-points, spin-polarised): 90 s on 4 vCPUs (AMD EPYC)."]}}